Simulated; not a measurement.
{"formula": "YZn2Ga3", "space_group": "P-1", "property": "plasma frequency and Fermi velocity", "method": {"name": "r²SCAN", "program": "The DFT code and BoltzTraP2 26.3.1", "known_error": "In our tests on 28 metals, its plasma frequencies missed the measured ones by 13% in the median and were mostly too high, most of all in the magnets Fe and FeSn, at 1.7 and 2.6 times the measured."}, "notes": ["BoltzTraP2 interpolated the bands from 10802 irreducible k-points. The sums over the Fermi surface are at 300 K, without spin–orbit coupling. The plasma frequency is Drude's, unscreened. All electrons are taken to have one mean free path λ, which isn't calculated. Correlations that make electrons heavier are left out."], "values": {"plasma_frequency_eV": 4.03, "rms_fermi_velocity_1e5_m_per_s": 6.55, "resistivity_times_mean_free_path_1e-16_ohm_m2": 21.3, "lowest_plasma_frequency_eV": 3.26, "highest_plasma_frequency_eV": 4.51, "resistivity_times_mean_free_path_along_best_axis_1e-16_ohm_m2": 17.4, "resistivity_times_mean_free_path_along_worst_axis_1e-16_ohm_m2": 30.5}, "structure": {"cell": {"a": 6.121, "b": 6.079, "c": 6.135, "alpha": 83.07, "beta": 79.74, "gamma": 84.74}, "sites": [["Y", "2i", 0.2146, 0.3555, 0.2132], ["Zn", "2i", 0.0797, 0.1932, 0.7708], ["Zn", "2i", 0.4996, 0.1169, 0.8111], ["Ga", "2i", 0.1915, 0.8925, 0.4949], ["Ga", "2i", 0.2463, 0.7954, 0.9182], ["Ga", "2i", 0.334, 0.4995, 0.6544]], "relaxed_in": "r²SCAN", "starting_structure": "a calculated one from the Alexandria database"}, "ground_state": {"method": "r²SCAN", "program": "dft", "energy_above_hull_meV_per_atom": 90, "magnetic_order": "none"}, "notes_on_the_results": {"notes": ["The plasma frequency is 4.51 eV at 15° from b, 4.20 at 16° from [1−11] and 3.26 at 11° from [10−1], with a root mean square of 4.03. On their own k-mesh, these sums have 0.27 states per eV and atom at the Fermi level.", "The resistivity times λ is 17.4 × 10⁻¹⁶ Ω m² at 14° from b, 19.8 at 15° from [1−11] and 30.5 at 9° from [10−1], with a harmonic mean of 21.3."]}, "run_times": {"this_property": ["r²SCAN single point with band energies, 14 runs (12 atoms, 210 k-points): from 17 s (bands at 181 k-points) to 1.9 min (bands at 2,160 k-points) on 16 vCPUs, summing to 11 min.", "BoltzTraP2, band interpolation and Boltzmann transport, 3 runs (12 atoms, 5 bands): from 4 s (181 irreducible k-points) to 11 s (1,321 irreducible k-points) on 4 vCPUs (AMD EPYC), summing to 19 s.", "BoltzTraP2, band interpolation and Boltzmann transport, 2 runs (12 atoms, 5 bands): 35 s (3,697 irreducible k-points) and 4.8 min (10,802 irreducible k-points) on 32 vCPUs (Intel Xeon).", "Together these used 5.8 vCPU-hours."]}}